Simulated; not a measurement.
{"formula": "CaZn2As2", "space_group": "P-3m1", "property": "band gap under pressure", "method": {"name": "r²SCAN, from cells of slightly less and more volume with the shape and atoms relaxed, at 0 K", "program": "dft", "known_error": "In our tests of r²SCAN on nine mostly stiff crystals without moments, the gap's dE/d ln V was on average 1.0 eV from the measured one and its dE/dP 7 meV per GPa, though a soft crystal's error per GPa can be many times that."}, "structure": {"cell": {"a": 4.146, "c": 6.988}, "sites": [["Ca", "1a", 0, 0, 0], ["Zn", "2d", "1/3", "2/3", 0.3692], ["As", "2d", "1/3", "2/3", 0.7404]], "relaxed_in": "r²SCAN", "starting_structure": "a measured one from the Crystallography Open Database"}, "values": {"gap_slope_with_pressure_meV_per_GPa": 38.8, "gap_slope_with_log_volume_eV": -2.52, "least_direct_gap_slope_with_log_volume_eV": -2.52, "hydrostatic_bulk_modulus_GPa": 65.1}, "ground_state": {"method": "r²SCAN", "program": "dft", "energy_above_hull_meV_per_atom": 0, "band_gap_eV": 0.87, "magnetic_order": "none"}, "notes_on_the_results": {"notes": ["With 2% less and more volume (steps of 0.02 in ln V), and the shape and atoms relaxed, the pressure changes by +1.36 and −1.25 GPa, which is a bulk modulus of 65.1 GPa. Each 1% of volume changes a by 0.30% and c by 0.39%.", "The r²SCAN gap changes by +51 meV when squeezed and by −50 meV when stretched, so dE/d ln V is −2.52 eV and dE/dP is 38.8 meV per GPa.", "The gap stays direct, so the least direct gap has nearly the same slope.", "The remaining notes are on the crystal's structure and ground state.", "At its size, the gap in r²SCAN is typically 20 to 40% too narrow, by our tests, and can be under half the real one."]}, "run_times": {"this_property": ["r²SCAN relaxation in a fixed cell, 5 runs (5 atoms, 450 k-points): from 11 s (1 step) to 26 s (4 steps) on 4 vCPUs (AMD EPYC), summing to 95 s.", "r²SCAN single point with band energies, 3 runs (5 atoms, bands at 46 k-points): from 6 s (243 k-points) to 7 s (288 k-points) on 4 vCPUs (AMD EPYC), summing to 19 s.", "Together these used 7.6 vCPU-minutes."]}}